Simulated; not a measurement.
{"formula": "Li2Fe2Cl7", "space_group": "C2/m", "property": "altermagnetism and spin splitting", "method": {"name": "r²SCAN+U+rVV10 (U = 2.5 eV on Fe)", "program": "dft", "known_error": "Its classing of a given order agreed with a second analysis for all 137 antiferromagnets in our tests, so it is as sure as the calculated order and structure."}, "notes": ["These values belong to the calculated collinear order, which may well not be the real one, and another order would have others.", "The remaining notes are on the crystal's structure and ground state.", "In our tests on five chlorides and bromides, the gap in r²SCAN with a U was up to 1.5 eV too narrow.", "r²SCAN+U+rVV10 can choose the wrong magnetic order, or give one to a crystal that really has none."], "structure": {"cell": {"a": 6.352, "b": 11.213, "c": 9.445, "beta": 106.05}, "sites": [["Li", "4g", 0, 0.1757, 0], ["Fe", "4i", 0.0871, 0, 0.7549], ["Cl", "2c", 0, 0, 0.5], ["Cl", "4i", 0.2147, 0, 0.1655], ["Cl", "8j", 0.2526, 0.1732, 0.8336]], "relaxed_in": "r²SCAN+U+rVV10 (U = 2.5 eV on Fe)", "starting_structure": "a calculated one from the Alexandria database"}, "values": {"is_altermagnet": false, "largest_spin_moment_within_a_sphere_μB": 3.71}, "ground_state": {"method": "r²SCAN+U+rVV10", "program": "dft", "energy_above_hull_meV_per_atom": 139, "magnetic_order": "antiferromagnetic"}, "notes_on_the_results": {"notes": ["In the calculated order, spins are parallel out to 6.35 Å, and opposed in all of the Fe–Fe pairs at 6.44 Å and in all at 7.20 Å. The real crystal's pattern can be another.", "It isn't an altermagnet, since a translation takes one spin's atoms to the other's, which makes the two spins' bands the same at every k-point. None of the orders that were searched is one."]}}